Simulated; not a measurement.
{"formula": "Ra2Mn3Sb2O2", "space_group": "I4/mmm", "property": "band gap", "method": {"name": "HSE06, without phonons or spin–orbit coupling", "program": "dft", "known_error": "In our tests on eight chalcogenides of divalent manganese, HSE06 missed the measured gap by 0.3 eV on average, and was about 1 eV too narrow in the one oxide."}, "notes": ["Whether the gap is direct is judged in the zone of the magnetic cell, which is twice as large as the crystal's primitive cell and folds its bands.", "HSE06 can hold up moments and open a false gap in a compound that is really a metal, as many with one d electron or a mixed valence are.", "HSE06 with spin–orbit coupling isn't set up here for magnets.", "Spin–orbit coupling, which is left out, may change this gap.", "The remaining notes are on the crystal's structure and ground state.", "Nearly all the compounds of Ra from which the hull is built are copies of like elements' compounds, so a missing competing phase is likelier than usual.", "r²SCAN can give a metal moments that are too large, or that the real one lacks, and can choose the wrong order.", "r²SCAN's large moments on Mn made several metals' volumes over 5% too large in our tests."], "caution": "The crystal's structure or ground state is in some doubt; see the notes after the results.", "values": {"band_gap_eV": 0.77, "gap_type": "indirect", "least_direct_gap_eV": 1.0, "band_gap_with_spin_orbit_eV": null}, "structure": {"cell": {"a": 4.391, "c": 21.646}, "sites": [["Ra", "4e", 0, 0, 0.4164], ["Mn", "2a", 0, 0, 0], ["Mn", "4d", 0, 0.5, 0.25], ["Sb", "4e", 0, 0, 0.174], ["O", "4c", 0, 0.5, 0]], "relaxed_in": "r²SCAN", "starting_structure": "a guess, made by putting other elements into a known structure and scaling its cell"}, "ground_state": {"method": "r²SCAN", "program": "dft", "energy_above_hull_meV_per_atom": 29, "band_gap_eV": 0.0, "band_gap_with_spin_orbit_eV": 0.0, "magnetic_order": "antiferromagnetic"}, "notes_on_the_results": {"notes": ["The structure was relaxed as a metal's, since r²SCAN leaves it no gap.", "The remaining notes are on the crystal's structure and ground state.", "The ground state's bands, in r²SCAN, touch or overlap only slightly, and that functional can close a real gap."]}, "run_times": {"this_property": ["HSE06 single point with band energies (18 atoms, 18 k-points, bands at 3 k-points, spin-polarised): 36 s on 32 vCPUs (Intel Xeon).", "PBEsol+U single point (18 atoms, 12 k-points, spin-polarised): 37 s on 4 vCPUs (Intel Xeon).", "HSE06 single point (18 atoms, 18 k-points, spin-polarised): 33 s on 32 vCPUs (Intel Xeon).", "Together these used 39 vCPU-minutes."]}}